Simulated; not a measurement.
{"formula": "TlAgCoCl4", "space_group": "I-4", "property": "band gap", "method": {"name": "HSE06, without phonons or spin–orbit coupling, but for the values that name the coupling", "program": "dft", "known_error": "In our tests on 44 magnetic insulators of 3d metals, HSE06 missed the measured gap, mostly an edge of absorption, by 0.7 eV on average, and was usually too wide."}, "notes": ["The least direct gap is taken within one spin.", "Excitations within a partly filled d shell can absorb light far below this gap.", "That is with the moments along c, and is only an estimate, since a magnet's band edges may be other states in the two methods.", "Coordinates of k are in the reciprocal axes of the conventional cell.", "The remaining notes are on the crystal's structure and ground state.", "r²SCAN+U+rVV10 can choose the wrong magnetic order, or give one to a crystal that really has none."], "caution": "The crystal's structure or ground state is in some doubt; see the notes after the results.", "values": {"band_gap_eV": 3.73, "gap_type": "between opposite spins", "valence_top_at": "zone-boundary point k = (0, 0, 1)", "conduction_bottom_at": "zone-boundary point k = (0.5, 0.5, 0)", "least_direct_gap_eV": 3.87, "least_direct_gap_at": "zone-boundary point k = (0, 0, 1)", "band_gap_with_spin_orbit_eV": 3.7, "sizes_of_the_largest_moments_within_atomic_spheres_μB": {"Co": 2.62}}, "structure": {"cell": {"a": 7.271, "c": 7.593}, "sites": [["Tl", "2a", 0, 0, 0], ["Ag", "2b", 0, 0, 0.5], ["Co", "2c", 0, 0.5, 0.25], ["Cl", "8g", 0.1784, 0.2615, 0.3507]], "relaxed_in": "r²SCAN+U+rVV10 (U = 2.3 eV on Co)", "starting_structure": "a calculated one from the Alexandria database"}, "ground_state": {"method": "r²SCAN+U+rVV10", "program": "dft", "energy_above_hull_meV_per_atom": 94, "band_gap_eV": 2.62, "band_gap_with_spin_orbit_eV": 2.59, "magnetic_order": "ferromagnetic", "kind_of_order_is_decided_in_this_method": false}, "notes_on_the_results": {"notes": ["The valence top is in the majority spin, and the conduction bottom in the other.", "The gap with spin–orbit coupling is HSE06's, less the 0.03 eV that the coupling takes from the gap in r²SCAN+U+rVV10 on this structure.", "The remaining notes are on the crystal's structure and ground state.", "The crystal's relaxation moved far from the starting structure.", "The magnetic order is undecided, since the lowest states are too close to rank with confidence.", "The gap depends on the order: in r²SCAN+U+rVV10 and on the same k-points, another state, with opposed spins and no net moment, has a gap that is 0.12 eV wider."]}, "run_times": {"this_property": ["HSE06 single point (7 atoms, 32 k-points, spin-polarised): 24 s on 16 vCPUs (Intel Xeon)."]}}